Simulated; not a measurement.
{"formula": "Cu2RhF6", "space_group": "Pnnm", "property": "band gap", "method": {"name": "HSE06, without phonons or spin–orbit coupling", "program": "dft", "known_error": "In our tests on 44 magnetic insulators of 3d metals, HSE06 missed the measured gap, mostly an edge of absorption, by 0.7 eV on average, and was usually too wide."}, "notes": ["Coordinates of k are in the reciprocal axes of the conventional cell.", "The remaining notes are on the crystal's structure and ground state.", "Without a U, r²SCAN can turn an insulating oxide or halide with moments into a metal.", "r²SCAN can give a metal moments that are too large, or that the real one lacks, and can choose the wrong order."], "caution": "The crystal's structure or ground state is in some doubt; see the notes after the results.", "values": {"band_gap_eV": 0.18, "gap_type": "direct", "valence_top_at": "Γ", "conduction_bottom_at": "Γ", "least_direct_gap_eV": 0.18, "sizes_of_the_largest_moments_within_atomic_spheres_μB": {"Cu": 0.46}}, "structure": {"cell": {"a": 4.689, "b": 5.659, "c": 8.69}, "sites": [["Cu", "4e", 0, 0, 0.1851], ["Rh", "2c", 0, 0.5, 0], ["F", "4g", 0.1758, 0.1766, 0], ["F", "8h", 0.2444, 0.6444, 0.1633]], "relaxed_in": "r²SCAN", "starting_structure": "a calculated one from the Alexandria database"}, "ground_state": {"method": "r²SCAN", "program": "dft", "energy_above_hull_meV_per_atom": 88, "band_gap_eV": 0.0, "magnetic_order": "ferromagnetic", "kind_of_order_is_decided_in_this_method": false}, "notes_on_the_results": {"notes": ["Both edges belong to the minority spin.", "The conduction bands are as low at a point near k = (0, 0.23, 0), to within 0.01 eV.", "The remaining notes are on the crystal's structure and ground state.", "The magnetic order is undecided, since the lowest states are too close to rank with confidence."]}, "run_times": {"this_property": ["HSE06 single point with band energies, 2 runs (18 atoms, 90 k-points, spin-polarised): 2.4 min (bands at 7 k-points) and 3.2 min (bands at 12 k-points) on 16 vCPUs (AMD EPYC).", "PBEsol+U single point, 2 runs (18 atoms, 12 k-points, spin-polarised): 10 to 11 s each on 4 vCPUs (AMD EPYC).", "PBEsol+U search for the lowest filling of the orbitals (18 atoms, 12 k-points, spin-polarised, light settings): 20 s on 4 vCPUs (AMD EPYC).", "HSE06 single point with band energies (18 atoms, 90 k-points, bands at 12 k-points, spin-polarised): 10 min on 16 vCPUs (AMD EPYC).", "Together these used 4.3 vCPU-hours."]}}